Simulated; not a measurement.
{"step": "Ti(CH3CH(CH3)O)3(NH3)* → Ti(CH3CH(CH3)OH)(CH3CH(CH3)O)2(NH2)*", "face": "TiN(100)", "about": "Part of a network of reactions for the thermal atomic layer deposition of TiN on itself. The slab was cut from the crystal at rev-vdW-DF2's lattice (a = 4.230 Å), and is 6.4 Å thick, with its lowest 50% of atoms held and N and Ti outermost. In rev-vdW-DF2 it had the lowest surface energy of 6 endings with the film's own formula, of 6 low-index faces that aren't polar, each in its smallest cell. In rev-vdW-DF2's tests of this slab with Cl, CO and an adatom, a finer k-mesh than the energies' moved an energy of adsorption by up to 0.03 eV (1.4%), a wider cell (where the site was the same) by 0.010 eV (0.5%), and more held layers by 0.12 eV (6.2%), where the percentages are of those energies' mean size. Its low work function can bring the program's warning of density in the vacuum, but 7.5 Å more vacuum moved the energies of NH₃, NH₂ and Br by under 0.001 eV (0.1% of their binding). Vibrations are taken on a rigid slab, so by the reduced mass the stretch of a bond to one of its N, other than H's, can be a quarter or more too low.", "method": "Plane-wave PAW DFT in our DFT code. rev-vdW-DF2 made the structures and vibrations, from starts that learned potentials proposed, and r²SCAN+rVV10, optB88-vdW and RPBE are single points on those structures. optB88-vdW is close kin to rev-vdW-DF2, so their agreement shows little, and RPBE has no dispersion, so it binds large fragments too weakly. A star marks what is adsorbed. Each fragment is alone in its cell on a clean face, where a film that grows is crowded and rough. Energies are electronic, with no zero-point energy unless they say so. The slab is Ti60N60, with its lowest 60 atoms held, in a cell of 1.34 nm² by 25 Å, with a dipole correction. Its k-mesh is 2×2 shifted for structures and 2×2 shifted for energies, which are extrapolated from a Gaussian smearing of 0.2 eV. Each energy had a search for lower electronic states. rev-vdW-DF2's also tested for a magnet, and the other methods have spin only where it found one. Wavenumbers are with the slab held still, so by the reduced mass the stretch of a bond to one of its atoms is too low, by up to about half where that atom is much the lighter. Reactants and products are each at their lowest found, and apart, from runs that aren't among those timed here. Atoms count as bonded within 1.22 times the sum of their covalent radii plus 0.1 Å, and hollows of different stacking aren't told apart.", "search": "The learned potential PET-MAD began 18 scans and 40 guesses with the bonds half made, and refined the lowest, which it also tried at 24 other places. Another learned potential climbed from 32 copies of the lowest tops. DFT tried 3 of the lowest paths, and a lower one may exist. Moves between sites and conformers are taken to be faster than the step. One calculator jumped between all these structures, which is the likely cause of any warning on its trajectory's energy.", "known_errors": ["Against 15 barriers of small molecules on Ru, Rh, Ir and NiAl, derived from measurements (three are those of functionals that match molecular beams, one of them RPBE), the mean absolute error was 0.41 eV (46% of the mean size) in rev-vdW-DF2, 0.50 (55%) in r²SCAN+rVV10, 0.35 (39%) in optB88-vdW and 0.16 (18%) in RPBE. On average rev-vdW-DF2 put the 7 from the gas 0.56 eV (77%) too low, the 5 splittings on the surface 0.29 eV (31%) too low and the 3 recombinations 0.28 eV (22%) too high. In rev-vdW-DF2, 29 differences between them of over 0.2 eV (0.87 on average) were 58% off, and 86% had the right sign. So rev-vdW-DF2 missed our pass mark (0.2 eV and 25%, with differences under 50% off and 85% right in sign). RPBE met it. Trends between faces are barely tested. No measured case had a halogen, a precursor or a large ligand, or was on Mo or a silicide.", "In all 26 whole reactions that were checked against tabulated enthalpies (of metal halides, carbonyls and RuO₄), all four methods put the way from the gaseous precursor to the film too far uphill, by a mean 1.6 to 1.9 eV a molecule (47% to 57% of the mean size). Their spread doesn't show this error, and how it's shared among the steps is unknown.", "A random 162 steps were searched again on PET-MAD alone, about three times as hard and from another seed. In rev-vdW-DF2 its top was over 0.1 eV lower (about 14% of a typical barrier) in 24, and that much higher in 11. Only 10 of the lower ones were converged saddles that lead to the products, and those were at most 0.5 eV lower.", "As a test of the program alone, VASP made r²SCAN+rVV10 single points on the same structures for 1099 steps of smaller fragments without spin. Its barriers differed from our DFT code's by a mean 0.004 eV (0.6% of their mean size), and by at most 0.03."], "outcome": "The top is a saddle that was converged on DFT's forces, with a negative curvature along its mode. DFT relaxations from its two sides gave the structures before and after it. Those could stop at 0.05 eV/Å, so either may be a shelf and no true minimum.", "top_above_the_reactants_eV": {"rev-vdW-DF2": 0.87, "r²SCAN+rVV10": 0.89, "optB88-vdW": 0.93, "RPBE": 0.86, "range": "0.07 eV, 8% of their mean size (0.06 eV without RPBE)"}, "reaction_energy_eV": {"rev-vdW-DF2": 0.45, "r²SCAN+rVV10": 0.48, "optB88-vdW": 0.5, "RPBE": 0.35, "range": "0.15 eV, 34% of their mean size (0.05 eV without RPBE)", "signs": "agree"}, "rates": {"about": "By transition-state theory, at kT/h over the highest in free energy of the top and the two sides, with no tunnelling, diffusion or count of equivalent paths. Where two fragments meet, a constant is per site, and is to be multiplied by both coverages. The adsorbate's atoms vibrate harmonically on a rigid slab, with imaginary modes and those under 50 cm⁻¹ raised to that, which understates the entropy of what is loosely bound.", "°C": [200, 300, 400], "forward": {"rev-vdW-DF2_zero_point_change_to_the_top_eV": -0.12, "rev-vdW-DF2_prefactor_over_the_top_at_300_°C_per_s": "4.2e+12", "log10_rate_constant_per_s": {"rev-vdW-DF2": [4.6, 6.0, 7.0], "r²SCAN+rVV10": [4.4, 5.8, 6.9], "optB88-vdW": [4.0, 5.5, 6.6], "RPBE": [4.7, 6.1, 7.1], "range": [0.7, 0.6, 0.5], "range_without_RPBE": [0.6, 0.5, 0.4]}}, "backward": {"rev-vdW-DF2_zero_point_change_to_the_top_eV": -0.12, "rev-vdW-DF2_prefactor_over_the_top_at_300_°C_per_s": "9.4e+12", "log10_rate_constant_per_s": {"rev-vdW-DF2": [9.7, 10.3, 10.8], "r²SCAN+rVV10": [9.9, 10.4, 10.8], "optB88-vdW": [9.7, 10.3, 10.8], "RPBE": [8.8, 9.6, 10.1], "range": [1.1, 0.8, 0.7], "range_without_RPBE": [0.2, 0.1, 0.0]}}}, "in_rev-vdW-DF2": {"apart": {"Ti(CH3CH(CH3)O)3(NH3)*": "Ti to 1 N and 4 Ti; O to 1 Ti (×3)", "Ti(CH3CH(CH3)OH)(CH3CH(CH3)O)2(NH2)*": "Ti to 1 N and 4 Ti; O to 1 Ti (×3); N to 1 Ti"}, "along_the_path": {"before": {"eV_against_the_top_on_the_structures_mesh": -0.84, "parting_N35–H38_Å": 1.03, "forming_O23–H38_Å": 2.64, "bonded": "Ti to 1 N and 4 Ti; O to 1 Ti (×3)"}, "top": {"eV_against_the_top_on_the_structures_mesh": 0.0, "parting_N35–H38_Å": 1.43, "forming_O23–H38_Å": 1.15, "bonded": "Ti to 1 N and 4 Ti; O to 1 Ti (×3); N to 1 Ti"}, "after": {"eV_against_the_top_on_the_structures_mesh": -0.37, "parting_N35–H38_Å": 2.52, "forming_O23–H38_Å": 1.02, "bonded": "Ti to 1 N and 4 Ti; O to 1 Ti (×3); N to 1 Ti"}}, "at_the_top": {"bonds_to_the_slab_Å": {"Ti1–N(s)": [1.92], "Ti1–Ti(s)": [2.82, 2.84, 3.04, 3.07], "O12–Ti(s)": [2.15], "O23–Ti(s)": [2.31], "O34–Ti(s)": [2.14], "N35–Ti(s)": [2.46]}, "own_bonds_Å": {"C2–C6": 1.53, "C6–C8": 1.53, "Ti1–O12": 1.95, "C6–O12": 1.43, "C13–C17": 1.52, "C17–C19": 1.52, "Ti1–O23": 2.21, "C17–O23": 1.45, "C24–C28": 1.53, "C28–C30": 1.53, "Ti1–O34": 1.93, "C28–O34": 1.42, "Ti1–N35": 2.19, "Ti1–H38": 2.14, "O23–H38": 1.15}, "bader_charge_e": -0.33, "bader_charges_e": {"Ti1": 1.78, "C2": 0.01, "C6": 0.54, "C8": 0.01, "O12": -1.17, "C13": 0.01, "C17": 0.48, "C19": 0.01, "O23": -1.17, "C24": 0.01, "C28": 0.54, "C30": 0.02, "O34": -1.17, "N35": -1.29}, "work_function_eV": {"clean": 3.18, "with_it": 2.17}, "d_band_centre_of_the_bonded_atoms_when_clean_eV": 0.79, "largest_move_of_a_slab_atom_Å": 0.17, "wavenumbers_cm-1": "783i 44 51 57 61 64 79 86 114 115 120 128 140 152 165 168 186 196 215 219 227 232 245 265 270 275 296 333 345 383 398 412 415 432 438 450 500 508 532 555 577 621 709 820 821 824 881 889 895 904 910 911 924 938 944 1092 1095 1103 1107 1111 1116 1138 1147 1150 1299 1307 1307 1310 1312 1322 1323 1328 1339 1341 1348 1358 1396 1411 1412 1421 1426 1430 1435 1437 1440 1442 1454 1457 1460 1484 1713 2835 2851 2906 2914 2918 2926 2926 2931 2945 2976 2980 2991 2996 2999 3005 3008 3010 3012 3015 3016 3021 3286 3397", "structure_Å": "Ti1 0.00 0.00 1.93; C2 2.71 -2.94 3.29; H3 3.24 -3.30 2.39; H4 3.33 -3.18 4.16; H5 1.76 -3.47 3.37; C6 2.49 -1.43 3.19; H7 2.02 -1.10 4.15; C8 3.80 -0.66 3.04; H9 4.38 -0.70 3.98; H10 4.43 -1.11 2.25; H11 3.61 0.40 2.79; O12 1.58 -1.12 2.14; C13 -2.72 -3.37 3.38; H14 -3.05 -3.75 2.40; H15 -2.70 -4.21 4.09; H16 -3.45 -2.63 3.74; C17 -1.34 -2.74 3.27; H18 -0.61 -3.48 2.91; C19 -0.88 -2.15 4.60; H20 -1.61 -1.41 4.96; H21 -0.80 -2.95 5.35; H22 0.10 -1.67 4.51; O23 -1.36 -1.70 2.25; C24 0.99 1.86 4.52; H25 -0.10 1.71 4.66; H26 1.49 0.88 4.56; H27 1.36 2.45 5.37; C28 1.27 2.56 3.19; H29 2.36 2.69 3.08; C30 0.60 3.93 3.13; H31 0.94 4.49 2.25; H32 0.87 4.53 4.02; H33 -0.49 3.83 3.10; O34 0.82 1.74 2.12; N35 -2.04 0.66 2.36; H36 -2.04 1.40 3.08; H37 -3.02 0.59 2.05; H38 -1.91 -0.74 2.56; Ti(s) -2.04 1.07 -0.06; Ti(s) 0.95 1.81 -0.01; Ti(s) -1.31 -1.95 -0.05; Ti(s) 1.70 -1.19 -0.01; N(s) -0.17 -0.07 0.02"}}, "run_times": ["a search for a fragment's poses with the learned potential PET-MAD (158 atoms): 1,637 s on 16 vCPUs (AMD EPYC).", "a search for a step's saddles with the learned potential PET-MAD (158 atoms): 2,207 s on 16 vCPUs (AMD EPYC).", "rev-vdW-DF2 search for a saddle and its ends in our DFT code, with the learned potential PET-MAD choosing the steps (158 atoms): 1,818 s on 16 vCPUs (Intel Xeon).", "rev-vdW-DF2 relaxation of a slab in our DFT code (120 atoms): 53 s on 16 vCPUs (AMD EPYC).", "rev-vdW-DF2 single point on a slab in our DFT code, with a search for lower electronic states, 3 runs (120 to 158 atoms): 85 to 963 s each on 16 vCPUs (AMD EPYC, Intel Xeon).", "r²SCAN+rVV10 single point on a slab in our DFT code, with a search for lower electronic states, 2 runs (120 to 158 atoms): 200 to 297 s each on 16 vCPUs (AMD EPYC, Intel Xeon).", "optB88-vdW single point on a slab in our DFT code, with a search for lower electronic states, 2 runs (120 to 158 atoms): 63 to 128 s each on 16 vCPUs (AMD EPYC, Intel Xeon).", "RPBE single point on a slab in our DFT code, with a search for lower electronic states, 2 runs (120 to 158 atoms): 43 to 45 s each on 16 vCPUs (AMD EPYC, Intel Xeon).", "searches for saddles and their ends with a learned potential, and not DFT (158 atoms): 40 s on one shared H100.", "rev-vdW-DF2 force constants of an adsorbate by finite differences in our DFT code, 7 runs (158 atoms): 874 to 1,607 s each on 16 vCPUs (AMD EPYC, Intel Xeon)."]}